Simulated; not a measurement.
{"formula": "Tl2AlF5", "space_group": "Cmcm", "property": "electric field gradients and quadrupole couplings", "method": {"name": "r²SCAN", "program": "dft", "known_error": "In our tests on 74 crystals, 83 quadrupole couplings of various elements lay typically 10% from the measured ones, and within 25% four times in five, though small ones can be far off."}, "notes": ["The gradients are for atoms at rest. Vzz is the tensor's principal value of largest size. A coupling is the size of eQVzz/h, for the isotope's tabulated quadrupole moment Q (Stone, IAEA, INDC(NDS)-0833, 2021). A site's number counts its element's sites in the structure's order.", "Spin–orbit coupling is left out, which can move the gradients at and beside Tl. In our tests it moved some heavy elements' by next to nothing, and Bi's in Bi₂Se₃ by over half.", "We haven't compared a gradient at Tl with measurement, so the known error doesn't cover it.", "The remaining notes are on the crystal's structure and ground state.", "Without spin–orbit coupling, the gap in r²SCAN of a halide of Tl or Pb is typically about 10% too narrow.", "With spin–orbit coupling a gap in r²SCAN is usually too narrow, so it needn't be nearer the real one than the gap without."], "structure": {"cell": {"a": 8.831, "b": 8.832, "c": 7.456}, "sites": [["Tl", "8g", 0.2494, 0.2521, 0.25], ["Al", "4a", 0, 0, 0], ["F", "4c", 0, 0.0043, 0.25], ["F", "8e", 0.203, 0, 0], ["F", "8f", 0, 0.203, 0.5049]], "relaxed_in": "r²SCAN", "starting_structure": "a calculated one from the Materials Project"}, "values": {"sites": {"Tl": {"Vzz_1e21_V_per_m2": 6.97, "asymmetry": 0.25}, "Al": {"Vzz_1e21_V_per_m2": 2.54, "asymmetry": 0.0, "Vzz_axis": "along c (towards a neighbouring F)", "isotope": "27Al", "quadrupole_coupling_size_MHz": 8.99, "highest_NQR_line_MHz": 2.7}, "F1": {"Vzz_1e21_V_per_m2": 10.5, "asymmetry": 0.0}, "F2": {"Vzz_1e21_V_per_m2": 5.11, "asymmetry": 0.05}, "F3": {"Vzz_1e21_V_per_m2": 5.11, "asymmetry": 0.04}}}, "ground_state": {"method": "r²SCAN", "program": "dft", "energy_above_hull_meV_per_atom": 12, "magnetic_order": "none"}, "notes_on_the_results": {"notes": ["Among the atoms of Al, Vzz lies along 2 different directions.", "By Löwdin's projections, Al's p orbital along the axis of Vzz holds 0.38 electrons, and the two across it 0.39 each on average. These counts move charge from anions to cations, so they compare only between sites with like neighbours, and to about 0.03 electron. In our tests an imbalance of under 0.2 electron followed the gradient poorly.", "The remaining notes are on the crystal's structure and ground state.", "The crystal's structure is within 0.1 Å of space group P4/mmm."]}, "run_times": {"this_property": ["r²SCAN single point with electric field gradients (16 atoms, 144 k-points): 14 s on 4 vCPUs (AMD EPYC).", "r²SCAN single point (16 atoms, 144 k-points): 22 s on 4 vCPUs (AMD EPYC).", "Together these used 2.4 vCPU-minutes."]}}